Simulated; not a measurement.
{"formula": "CsCdP3O9", "space_group": "Pnma", "property": "point defect", "of": {"defect": "Cs vacancy"}, "method": {"name": "r²SCAN supercell at one k-point, searched from several starting structures in PBEsol, corrected for its size, and set against HSE06's band edges", "program": "VASP 6.6.1, with our DFT code for the band edges and the permittivity, and pydefect 0.10.1 for the correction", "known_error": "This sort of defect wasn't checked systematically, but donors' levels deeper than 0.1 eV were 0.4 eV from measured ones on average, and anion vacancies' 0.6 eV, and localised holes were up to 0.8 eV too deep; formation energies were 0.5 eV off for Schottky and Frenkel pairs, nearly all in halides, and a like calculation of neutral oxygen vacancies was 0.8 eV off."}, "notes": ["Charges from +1 to −1 were calculated, in a supercell of 112 atoms whose images lie 12.2 Å apart. There, at one mean-value k-point, away from Γ, VASP relaxed six defect structures with PBEsol, and then, with r²SCAN, the best at each charge that the defect held. A relaxation stops, often at its first step in the second functional, once it is predicted to gain under 4 meV more in the first or 8 meV in the second, and that gain is counted. One that runs out of steps may have up to 50 meV left. The size correction (after Kumagai and Oba) uses a static permittivity of 5.2 to 6.8 by axis.", "The remaining notes are on the crystal's structure and ground state.", "The gap in r²SCAN is typically 20 to 30% too narrow, by our tests."], "caution": "Some of these results are doubtful; see the notes after them.", "values": {"host_band_gap_eV": 6.42, "stable_charges": [0, -1], "further_charges_may_be_stable": true, "transition_levels": [{"charges": "0/-1", "above_valence_band_eV": 1.73, "below_conduction_band_eV": 4.69, "kind": "hole localised at the defect"}], "formation_energy_with_fermi_level_at_valence_band_top_eV": {"0": 1.36, "-1": 3.09}, "formation_energy_with_fermi_level_in_mid_gap_eV": -0.12, "growth_for_these_energies": {"favours_the_defect": "most", "chemical_potentials_from_elements_at_0_K_eV": {"Cs": -4.43}, "in_equilibrium_with": ["O₂ gas at 1000 K and 1 bar", "solid CdP₂O₆ from the Materials Project", "solid CdP₄O₁₁ from the Materials Project"]}, "opposite_growth": {"chemical_potentials_from_elements_at_0_K_eV": {"Cs": -2.59}, "in_equilibrium_with": ["solid CsPO₃ from the Materials Project", "solid CdP₂ from the Materials Project", "solid Cd₂P₂O₇ from the Materials Project"], "adds_to_formation_energy_eV": 1.84}, "unpaired_electrons": {"0": 1, "-1": 0}, "capture_of_a_carrier": {"charge_before": 0, "captures": "electron", "zero_phonon_line_eV": 4.69, "relaxation_energy_eV": 1.53, "mean_phonon_energy_meV": 79, "huang_rhys_factor": null, "classical_barrier_to_nonradiative_capture_eV": 1.64, "emission_peak_if_radiative_eV": 3.16, "emission_width_at_300_K_eV": 0.86}}, "structure": {"cell": {"a": 9.622, "b": 7.533, "c": 12.69}, "sites": [["Cs", "4c", 0.1141, 0.25, 0.0838], ["Cd", "4c", 0.4857, 0.25, 0.7212], ["P", "4c", 0.2042, 0.25, 0.5412], ["P", "8d", 0.2479, 0.0517, 0.3506], ["O", "4c", 0.0966, 0.25, 0.6237], ["O", "4c", 0.293, 0.25, 0.3159], ["O", "4c", 0.3553, 0.25, 0.5681], ["O", "8d", 0.121, 0.049, 0.8679], ["O", "8d", 0.1431, 0.5143, 0.2744], ["O", "8d", 0.1735, 0.0852, 0.4624]], "relaxed_in": "r²SCAN", "starting_structure": "a measured one from the Crystallography Open Database"}, "ground_state": {"method": "r²SCAN", "program": "our DFT code", "energy_above_hull_meV_per_atom": 0, "magnetic_order": "none"}, "notes_on_the_results": {"notes": ["Aligned by the mean electrostatic potential, HSE06's valence-band top lies 0.84 eV below r²SCAN's, and its conduction-band bottom 0.32 eV above r²SCAN's, whose gap is 5.26 eV with the supercell's settings. Unless it is said below, a deep level stays put while those edges move, so its depth changes by that edge's shift.", "At the level (0/−1) the hole is localised on a pair of O that were 2.58 Å apart. Its energy is taken from the orbital that it empties, in the distorted cell with that orbital filled, since r²SCAN would spread it out, and moves with the valence-band top from r²SCAN to HSE06. It isn't known whether the defect can turn positive, since no starting structure put a second hole into the first one's distortion.", "At a charge of −1, its 13 nearest O (at first 3.13 to 3.78 Å away) move about 0.05 Å outwards. At a charge of 0 the defect has the localised hole. It is shared by two O, which close from 2.58 to 2.37 Å and hold 62% and 33% of its orbital.", "At a charge of 0 the defect can capture an electron from the conduction-band bottom, which frees 4.69 eV. The atoms then move, by 4.4 amu^½ Å in mass-weighted distance, and give 1.53 eV to phonons, so the emission peaks at 3.16 eV. Of that relaxation, 0.35 eV is the correction for the cell's size, mostly for the ions' polarisation beyond it. The motion and its forces are only those within the cell. By the forces that set off that motion, the phonons' mean energy is 79 meV, and so the Huang–Rhys factor is 19. That makes the band 0.82 eV wide at half its height in the cold, and 0.86 eV at 300 K. The two states' parabolas cross 1.6 eV up, which is the classical barrier to capture without light. Any error in HSE06's gap passes into these energies. Stiff modes rule the phonons' mean energy, and far softer ones the atoms' motion, so that Huang–Rhys factor can't be trusted. The electron is taken from its band's edge, though by this method it first traps itself in this crystal, by 0.84 eV, which would lower the zero-phonon line by as much. In our tests in GaN, this method's emission peaks were 0.15 to 0.9 eV too low.", "By this method a hole also traps itself in the perfect crystal, by 0.93 eV, so no more than the rest of its depth binds it to the defect.", "O₂ is taken as no richer than at 1000 K and 1 bar, and all else is at 0 K. With the Fermi level less than 3.33 eV below the conduction-band bottom its energy is below zero, so it would form until it had pushed the Fermi level back.", "HSE06 often makes so wide a gap too narrow, by a few tenths of an eV or, in the widest, by over 2 eV, so levels may lie further from one edge or both than is given, and one just inside the true gap may be missed. The edges' error also passes into the formation energies of charged states, and of those with a shallow or localised carrier."]}, "run_times": {"this_property": ["Our DFT code, r²SCAN single point (56 atoms, 12 k-points): 29 s on 4 vCPUs (AMD EPYC).", "Our DFT code, HSE06 single point with band energies (56 atoms, 8 k-points, bands at 1 k-point): 3.2 min on 32 vCPUs (AMD EPYC).", "Our DFT code, r²SCAN single point with band energies (56 atoms, 24 k-points, bands at 4 k-points): 18 s on 16 vCPUs (AMD EPYC).", "Our DFT code, r²SCAN DFPT Γ-point phonons, permittivity and Born charges with their ground state (56 atoms, 12 k-points, further k-points of its own for the field's response): 4.2 min on 16 vCPUs (AMD EPYC).", "pydefect, finite-size charge corrections, 15 runs: 2 to 4 s each on 4 vCPUs, summing to 41 s.", "Its runs, timed or not, include those on the perfect crystal, and any on an element, but not those behind its hull of competing phases."]}}